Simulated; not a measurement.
{"formula": "MgAl2O4", "space_group": "Fd-3m", "property": "vacancy", "of": {"defect": "Mg vacancy", "charge": 0}, "method": {"name": "r²SCAN supercell, relaxed in a fixed cell", "program": "dft", "known_error": "In 25 pure metals the vacancy's energy was 0.3 eV from the measured one on average and up to 1.1 eV off, and five vacancies other than O's in compounds with a gap were 0.2 to 1.1 eV too low; no alloy or metallic compound was checked, and of magnetic compounds only two oxides, whose O vacancies were 0.3 and 0.9 eV too high."}, "notes": ["It is in a supercell of 112 atoms that repeats every 11.4 Å.", "In the compound the chemical potential of Mg is at most its element's, and wherever it is lower, the vacancy costs less by as much.", "Only the neutral defect was calculated, though in a crystal with a gap a charged one may cost less.", "The remaining notes are on the crystal's structure and ground state.", "The gap in r²SCAN is typically 20 to 30% too narrow, by our tests."], "caution": "Some of these results are doubtful; see the notes after them.", "structure": {"origin_choice": 2, "cell": {"a": 8.085}, "sites": [["Mg", "8a", 0.125, 0.125, 0.125], ["Al", "16d", 0.5, 0.5, 0.5], ["O", "32e", 0.2636, 0.2636, 0.2636]], "relaxed_in": "r²SCAN", "starting_structure": "a measured one from the Crystallography Open Database"}, "values": {"formation_energy_with_its_atom_put_in_its_element_eV": 9.88, "the_same_with_no_atom_moved_eV": 10.21, "element_as": "hcp Mg (space group P6_3/mmc)", "change_of_net_moment_muB": 2.0}, "ground_state": {"method": "r²SCAN", "program": "dft", "energy_above_hull_meV_per_atom": 0, "magnetic_order": "none"}, "notes_on_the_results": {"notes": ["Relaxing moves the nearest atoms: 4 O by 0.08 Å outwards.", "The crystal's gap in r²SCAN is 6.20 eV, and the vacancy leaves 1.0 electrons in it, about 0.7 eV above the valence band, and 2.0 empty states in it, about 0.8 eV above the valence band. Further filled levels lie up to about 0.2 eV above the valence band.", "Many real oxides, nitrides and halides trap a hole on one or two anions beside a cation's vacancy, and a functional without exact exchange tends to spread it. So such a vacancy's empty levels may lie much deeper in the gap, and nothing here shows that it is a shallow acceptor.", "A learned potential (PET-OMat) gave DFT its first guess. It also pushed the atoms around this vacancy to look for other minima, and the lowest that it reached in that way led DFT to a higher form. A further starting structure for DFT had a new bond between two of the vacancy's anions. That gave no clearly lower form. Also relaxed: the same site from a pushed guess, 0.24 eV higher (its largest move is Mg's 1.75 Å, its shortest new contact is Mg–O at 2.10 Å and its highest filled level lies about 0.3 eV above the valence band)."]}, "run_times": {"this_property": ["The learned potential PET-OMat, relaxations of a supercell with a vacancy (111 atoms, 1 defect position): 46 s on 16 vCPUs (Intel Xeon).", "r²SCAN relaxation in a fixed cell, 7 runs (2×2×2 k-mesh): from 19 s (112 atoms, 4 steps) to 77 s (111 atoms, spin-polarised, 9 steps) on 16 vCPUs (AMD EPYC), summing to 4.9 min.", "r²SCAN single point, 13 runs (111 atoms, spin-polarised): from 20 s to 71 s (both of those: 2×2×2 k-mesh) on 16 vCPUs (AMD EPYC), summing to 8.2 min.", "r²SCAN single point, 2 runs (14 atoms): 4 s (128 k-points) and 5 s (4×4×4 k-mesh) on 4 vCPUs.", "Together these used 3.7 vCPU-hours.", "Its runs, timed or not, include those on the perfect crystal, but not any shared ones behind its element's energy."]}}